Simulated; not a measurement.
{"what": "The passage of one Co atom through monolayer 1T-PtSe₂ with one Se vacancy in the upper face.", "series": ["Metals through monolayer 1T-PtSe₂ with one Se vacancy in the upper face (the metal changes)", "Co through openings in monolayer 1T-PtSe₂ (the opening changes)", "Co through sheets with one chalcogen vacancy in the upper face (the sheet changes)"], "method": "Plane-wave PAW DFT in our DFT code, with a smooth cutoff about 570 eV, Gaussian smearing of 0.01 eV, a dipole correction and a search for lower electronic states at each minimum and top. Structures, and every value that names no other method, are from r²SCAN+rVV10 on Γ alone, at its own lattice constant. The values of HSE06+rVV10, rev-vdW-DF2, RPBE are single points at those structures, and not their own minima or saddles. HSE06's rVV10 has our DFT code's own fitted damping. RPBE has no dispersion. Each value under energies includes the change that r²SCAN+rVV10 gave on a Γ-centred 3×3 k-mesh. The periodic cell is neutral, with one guest, and the sheet free-standing, with no substrate, metal film or field. Energies are static, with no zero-point or thermal terms, and with collinear spin and no spin–orbit coupling.", "search": "The learned potential PET-MAD-S 1.6 proposed the structures: it dropped the atom on up to ten spots of each face (or of one, where they're alike) and put it at 16 random places in the sheet, all within 2.7 Å of the defect's middle, and relaxed 9 ways through, of which 3 had their minima relaxed in DFT. The minima and tops given here were then relaxed in r²SCAN+rVV10, with every atom free and the cell fixed, the tops by a climbing elastic band. The atom was also dropped into the widest channel in r²SCAN+rVV10 itself. The path is the lowest over all those hops, which may be joined through copies by symmetry. Hops that looked far lower than the highest weren't climbed. No path was tried on which the atom stays behind in place of one of the sheet's, so a lower route may exist.", "lab_check": "The barriers are unchecked, as we found no measured one for a metal's passage through a known opening. Against related measurements, mostly on supported sheets or bulk crystals, r²SCAN+rVV10 missed two of our marks. Taking a top under the free atom's energy plus 0.3 eV as passable, it gave 4 of 5 reported outcomes (3 of them inferred with DFT's help), but not the only one that was blocked, Au at bilayer silica. For K on graphene it gave a binding 46% (0.46 eV) stronger, and a height just over 7% lower, than those on graphite, against marks of 25% and 7%. It met our marks on 6 bond lengths in graphene's holes (1.2% off on average; 4 are EXAFS fits of N-doped carbon powders) and on adatoms' sites and magnetism (5 of 6 right, but not Co's site).", "known_errors": "The search can miss a lower path or minimum. A second one, with other random starts and twice the effort, moved 5 of 58 random cases' barriers by over 0.1 eV: one down by 0.4 eV (53%), and four up by 8 to 14%. Another learned potential led DFT to a barrier over 0.1 eV lower in 2 of 27 (by 4 to 5%), and to such a deeper minimum in 1 of 28 (by 7% of its binding). Cells about twice as large moved 10 barriers by 0.05 eV on average (1.5% of their mean, but 45% of the smallest), and their binding energies by up to 7%, though the cases that depend most on the k-mesh weren't among them. In 4 cases VASP, on the same structures, differed by up to 0.02 eV in the barrier (at most 8%) and up to 0.13 eV in the binding energy (29% of that one).", "definitions": "A minimum counts if the guest has pulled none of the sheet's atoms from its place and lies within 3.5 Å of the defect's axis, or else only where no other was found. A landing is the lowest such one that an atom dropped from that side relaxed into, which can lie within the sheet, or at which the proposed paths stopped at over 1.8 Å from the middle on that side, if the way from there has the same top. A barrier is the path's top over that landing, so it leaves out the energy to get away again afterwards. The binding energy is the free atom's and the empty sheet's, less that of the deepest minimum that counts, which needn't lie on the path. A height is over the sheet's middle plane, as that lies about the atom. The solid metal is hcp Co.", "empty_sheet": {"cell": "Pt16Se31", "unstrained_lattice_constant_A": 3.684, "faces_are_alike": false, "widest_straight_channel_radius_to_the_nuclei_A": 2.09, "cell_moment_muB": {"r²SCAN+rVV10": 0.0, "HSE06+rVV10": 0.0, "rev-vdW-DF2": 0.0, "RPBE": 0.0}, "highest_filled_and_lowest_empty_level_from_the_upper_vacuum_eV": {"r²SCAN+rVV10": [-5.75, -4.65], "HSE06+rVV10": [-5.93, -4.52]}, "about": "This is the lowest form that was found from starts near the plain cut. One whose atoms have hopped to other sites could be lower.", "largest_move_as_the_opening_relaxed_A": 0.09}, "free_atom_moment_muB": {"r²SCAN+rVV10": 3.0, "HSE06+rVV10": 3.0, "rev-vdW-DF2": 3.0, "RPBE": 3.0}, "outcome": "On the way from below the atom meets a trap, out of which it has to climb about 1.5 eV in r²SCAN+rVV10, more than the barrier from that side. In r²SCAN+rVV10 the cell's moment is 1 μB at the upper landing and 3 at the top, so the barrier assumes that the spin changes freely on the way.", "energies": {"barrier_from_above_eV": {"r²SCAN+rVV10": 1.99, "HSE06+rVV10": 1.9, "rev-vdW-DF2": 1.94, "RPBE": 1.7}, "barrier_from_below_eV": {"r²SCAN+rVV10": 0.98, "HSE06+rVV10": 0.94, "rev-vdW-DF2": 0.94, "RPBE": 0.82}, "binding_energy_eV": {"r²SCAN+rVV10": 4.38, "HSE06+rVV10": 3.86, "rev-vdW-DF2": 4.25, "RPBE": 3.41}, "top_over_the_free_atom_eV": {"r²SCAN+rVV10": -2.4, "HSE06+rVV10": -1.96, "rev-vdW-DF2": -2.31, "RPBE": -1.72}, "deepest_minimum_over_the_solid_metal_eV": {"r²SCAN+rVV10": 0.51}, "top_over_the_solid_metal_eV": {"r²SCAN+rVV10": 2.5}, "deepest_minimum_over_an_adatom_on_the_perfect_sheet_eV": {"r²SCAN+rVV10": -2.07, "HSE06+rVV10": -2.2, "rev-vdW-DF2": -1.93, "RPBE": -1.73}, "top_over_an_adatom_on_the_perfect_sheet_eV": {"r²SCAN+rVV10": -0.09, "HSE06+rVV10": -0.3, "rev-vdW-DF2": 0.01, "RPBE": -0.03}}, "rates": {"about": "log₁₀ of the passages a second of an atom at the upper landing, by Arrhenius's law with an assumed, and not calculated, attempt frequency of 10¹³ per second. It leaves out getting away on the far side, and the atom's leaving by easier ways.", "at_100_C": {"r²SCAN+rVV10": -13.9, "HSE06+rVV10": -12.7, "rev-vdW-DF2": -13.2, "RPBE": -10.0, "spread_in_decades": 3.9}, "at_400_C": {"r²SCAN+rVV10": -1.9, "HSE06+rVV10": -1.2, "rev-vdW-DF2": -1.5, "RPBE": 0.3, "spread_in_decades": 2.2}}, "landing_from_above": {"height_A": 1.15, "nearest_neighbours_A": {"Pt": [2.42, 2.42, 2.42]}, "guest_hirshfeld_moment_muB": 1.91, "guest_bader_charge_e": 0.58, "largest_move_of_a_sheet_atom_A": 0.09, "cell_moment_muB": {"r²SCAN+rVV10": 1.0, "HSE06+rVV10": 1.0, "rev-vdW-DF2": 1.0, "RPBE": 1.0}, "highest_filled_and_lowest_empty_level_from_the_upper_vacuum_eV": {"r²SCAN+rVV10": [-5.6, -4.47], "HSE06+rVV10": [-5.89, -4.4]}}, "landing_from_below": {"height_A": -1.2, "nearest_neighbours_A": {"Se": [2.29, 2.35, 2.48, 2.57], "Pt": [2.48, 2.6, 2.76]}, "guest_hirshfeld_moment_muB": 2.13, "guest_bader_charge_e": 0.74, "sheet_bonds_opened": ["Pt–Se from 2.52 to 3.61 Å"], "largest_move_of_a_sheet_atom_A": 0.77, "cell_moment_muB": {"r²SCAN+rVV10": 3.0, "HSE06+rVV10": 3.0, "rev-vdW-DF2": 3.0, "RPBE": 3.0}, "highest_filled_and_lowest_empty_level_from_the_upper_vacuum_eV": {"r²SCAN+rVV10": [-5.26, -4.75], "HSE06+rVV10": [-5.56, -4.56]}}, "top_of_the_path": {"height_A": 1.78, "nearest_neighbours_A": {"Se": [2.32], "Pt": [2.37]}, "guest_hirshfeld_moment_muB": 2.38, "guest_bader_charge_e": 0.68, "sheet_bonds_opened": ["Pt–Se from 2.50 to 3.72 Å"], "largest_move_of_a_sheet_atom_A": 0.69, "cell_moment_muB": {"r²SCAN+rVV10": 3.0, "HSE06+rVV10": 3.0, "rev-vdW-DF2": 3.0, "RPBE": 3.0}, "highest_filled_and_lowest_empty_level_from_the_upper_vacuum_eV": {"r²SCAN+rVV10": [-5.27, -4.61], "HSE06+rVV10": [-5.5, -4.38]}, "energy_of_bending_the_sheet_alone_eV": 1.92}, "path": {"about": "From above to below, in r²SCAN+rVV10, without the finer mesh. Energies count from the landing from above, and the images' include the smearing's entropy.", "steps": [{"minimum_eV": 0.0, "height_A": 1.15, "nearest_neighbours_A": {"Pt": [2.42, 2.42, 2.42]}}, {"hop": "climbed", "images_height_A": [1.15, 1.47, 1.28, 1.33, 1.78, 1.55, 1.31, 0.82, 0.23], "images_eV": [0.0, 0.93, 1.15, 1.34, 1.8, 1.42, 1.23, 1.28, 0.96], "images_cell_moment_muB": [1.0, 1.0, 1.0, 1.0, 3.0, 3.0, 3.0, 3.0, 3.0], "its_dips_relaxed": [{"minimum_eV": 1.23, "height_A": 1.36, "nearest_neighbours_A": {"Se": [2.33, 2.33], "Pt": [2.4]}}]}, {"minimum_eV": 0.96, "height_A": 0.23, "nearest_neighbours_A": {"Se": [2.28, 2.36, 2.37], "Pt": [2.35]}}, {"hop": "climbed", "top_eV": 1.41, "images_height_A": [0.23, 0.29, -0.27, -0.36, -0.24], "images_eV": [0.96, 1.3, 1.41, 0.72, 0.33], "images_cell_moment_muB": [3.0, 1.0, 1.0, 1.0, 1.0]}, {"minimum_eV": 0.33, "height_A": -0.24, "nearest_neighbours_A": {"Pt": [2.37], "Se": [2.4, 2.41, 2.42, 2.42, 2.44]}}, {"hop": "climbed", "top_eV": 1.32, "images_height_A": [-0.24, -0.82, -0.88, -1.07, -1.2], "images_eV": [0.33, 1.32, 1.24, 1.01, 0.93], "images_cell_moment_muB": [1.0, 3.0, 3.0, 3.0, 3.0]}, {"minimum_eV": 0.93, "height_A": -1.2, "nearest_neighbours_A": {"Se": [2.29, 2.35, 2.48, 2.57], "Pt": [2.48, 2.6, 2.76]}}], "crosses_this_far_from_the_axis_A": 3.0, "higher_paths_tops_eV": [1.94, 2.45]}, "structures": {"about": "Cartesian positions in Å, from r²SCAN+rVV10, of the guest and of 24 of the sheet's atoms about its way.", "cell": [[14.737, 0.0, 0.0], [-7.368, 12.763, 0.0], [0.0, 0.0, 17.0]], "empty": ["Pt -1.81 1.04 -0.08", "Se -1.84 -1.06 -1.37", "Se -1.80 3.12 1.31", "Se -3.71 2.14 -1.32", "Pt 1.83 -5.30 0.03", "Pt 0.00 -2.09 -0.08", "Se 1.81 -3.12 1.31", "Se 0.00 -4.29 -1.31", "Pt 1.81 1.04 -0.08", "Se 3.61 0.00 1.31", "Se 1.84 -1.06 -1.37", "Pt 0.00 4.24 -0.02", "Se 1.80 3.13 1.31", "Se 0.00 2.12 -1.37", "Pt 3.67 -2.12 -0.02", "Se 3.67 -4.26 -1.32", "Se 3.71 2.14 -1.32", "Se -3.61 0.00 1.31", "Se -5.52 -1.05 -1.32", "Pt -1.83 -5.30 0.03", "Se 0.00 -6.37 1.37", "Pt -3.67 -2.12 -0.02", "Se -1.81 -3.12 1.31", "Se -3.67 -4.26 -1.32"], "landing_from_above": ["Co 0.00 0.00 1.11", "Pt -1.84 1.06 -0.07", "Se -1.84 -1.06 -1.36", "Se -1.82 3.14 1.31", "Se -3.77 2.18 -1.37", "Pt 1.84 -5.31 0.02", "Pt 0.00 -2.12 -0.07", "Se 1.81 -3.14 1.31", "Se 0.00 -4.36 -1.37", "Pt 1.84 1.06 -0.07", "Se 3.63 0.00 1.31", "Se 1.84 -1.06 -1.36", "Pt 0.00 4.25 -0.01", "Se 1.82 3.14 1.31", "Se 0.00 2.13 -1.36", "Pt 3.68 -2.12 -0.01", "Se 3.68 -4.26 -1.32", "Se 3.77 2.18 -1.37", "Se -3.63 0.00 1.31", "Se -5.53 -1.06 -1.32", "Pt -1.84 -5.31 0.02", "Se 0.00 -6.38 1.36", "Pt -3.68 -2.12 -0.01", "Se -1.81 -3.14 1.31", "Se -3.68 -4.26 -1.32"], "landing_from_below": ["Co -1.46 -3.19 -1.33", "Pt -1.80 1.09 0.00", "Se -1.88 -0.88 -1.53", "Se -1.81 3.14 1.39", "Se -3.74 2.20 -1.29", "Pt 1.81 -5.32 -0.08", "Pt 0.05 -1.78 0.05", "Se 1.72 -3.11 1.18", "Se 0.00 -4.90 -1.78", "Pt 1.83 1.09 0.00", "Se 3.62 -0.01 1.35", "Se 1.85 -0.98 -1.33", "Pt 0.00 4.27 0.07", "Se 1.79 3.16 1.41", "Se 0.01 2.16 -1.26", "Pt 3.67 -2.12 -0.01", "Se 3.68 -4.25 -1.34", "Se 3.74 2.17 -1.28", "Se -3.61 -0.04 1.31", "Se -5.54 -1.03 -1.34", "Pt -1.85 -5.43 -0.07", "Se -0.01 -6.38 1.29", "Pt -3.67 -2.10 -0.09", "Se -1.77 -3.10 1.22", "Se -3.68 -4.28 -1.49"], "top_of_the_path": ["Co -0.61 -1.76 1.65", "Pt -1.80 0.99 -0.05", "Se -1.89 -1.09 -1.38", "Se -1.80 3.10 1.32", "Se -3.69 2.14 -1.28", "Pt 1.79 -5.25 0.05", "Pt 0.24 -1.89 -0.56", "Se 1.79 -2.98 1.22", "Se -0.11 -4.23 -1.22", "Pt 1.85 1.04 -0.21", "Se 3.64 0.02 1.20", "Se 2.18 -0.91 -1.73", "Pt -0.02 4.21 -0.02", "Se 1.79 3.06 1.26", "Se -0.04 2.09 -1.40", "Pt 3.73 -2.07 -0.12", "Se 3.65 -4.26 -1.34", "Se 3.77 2.16 -1.39", "Se -3.59 -0.02 1.38", "Se -5.45 -1.07 -1.28", "Pt -1.89 -5.31 0.17", "Se 0.01 -6.36 1.43", "Pt -3.70 -2.17 0.10", "Se -2.26 -3.39 1.76", "Se -3.70 -4.29 -1.21"]}, "run_times": ["relaxation with r²SCAN+rVV10 in our DFT code (3 atoms): 9 s on 8 vCPUs (AMD EPYC).", "starting structures, relaxed by the learned potential PET-MAD-S 1.6 (47 atoms): 26 s on 4 vCPUs (AMD EPYC).", "r²SCAN+rVV10 relaxations in our DFT code, with searches for lower electronic states, 28 runs (47 to 48 atoms): 102 to 830 s each on 16 vCPUs (AMD EPYC).", "a search for resting places and paths, by the learned potential PET-MAD-S 1.6 (48 atoms): 735 s on 8 vCPUs (AMD EPYC).", "r²SCAN+rVV10 climbing elastic band in our DFT code, with a search for lower electronic states at its top, 5 runs (48 atoms): 1,526 to 3,491 s each on 16 vCPUs (AMD EPYC, Intel Xeon).", "single points in our DFT code, with searches for lower electronic states, by r²SCAN+rVV10, rev-vdW-DF2, RPBE, 5 runs (1 to 48 atoms): 358 to 1,082 s each on 16 vCPUs (AMD EPYC).", "HSE06+rVV10 single point in our DFT code, started from r²SCAN+rVV10's, with searches for lower electronic states, 5 runs (1 to 48 atoms): 22 to 62 s each on one H200.", "single points in our DFT code, with searches for lower electronic states, by r²SCAN+rVV10 (47 atoms): 367 s on 16 vCPUs (AMD EPYC).", "r²SCAN+rVV10 relaxation of the solid metal in our DFT code (2 atoms): 17 s on 8 vCPUs (AMD EPYC)."]}